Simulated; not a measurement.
{"material": "amorphous Al₅₅Si₂₉Na₁₆ oxide", "nominal_atomic_percent": {"Al": 22.13, "Na": 6.44, "O": 59.76, "Si": 11.67}, "how_its_cells_were_made": "The learned potential PET-MAD-S 1.6 cooled 6 melts of about 102 atoms (starting temperature 3700 to 4300 K) at 81 to 94 K/ps, with its pressure corrected to DFT's, to 45% of their starting temperature, and then to 300 K in a few ps. VASP, in r²SCAN+rVV10 without spin, then relaxed each glass's atoms and volume at 0 K. Springs kept the hot anions from pairing. So fast a quench leaves more disorder than a real glass has, and the composition may really crystallise or unmix.", "cell": "Number 4 of 6. One cell's values scatter about the glass's.", "atoms_in_the_cell": {"Al": 22, "Na": 6, "O": 60, "Si": 12}, "structure": {"method": "A learned potential's quench, last relaxed in r²SCAN+rVV10 by our DFT code.", "cubic_cell_side_angstrom": 10.83, "positions_angstrom": {"Al": [[4.41, 10.26, 5.3], [8.57, 0.4, 5.37], [9.7, 9.22, 7.24], [6.2, 1.61, 5.97], [5.84, 6.79, 2.27], [5.57, 2.38, 1.23], [3.51, 6.58, 9.11], [8.93, 3.38, 1.62], [3.76, 3.3, 9.75], [7.89, 1.1, 2.9], [8.36, 6.01, 0.77], [0.06, 10.46, 10.76], [9.82, 8.09, 0.34], [1.87, 8.62, 10.12], [7.16, 8.84, 6.64], [0.68, 0.3, 8.08], [5.74, 6.4, 7.44], [5.62, 5.29, 10.27], [8.38, 6.77, 8.3], [1.74, 4.24, 5.39], [7.7, 9.69, 9.83], [10.74, 6.66, 5.81]], "Na": [[8.62, 8.67, 3.42], [8.84, 3.74, 6.39], [3.18, 6.99, 5.83], [0.49, 5.81, 8.47], [1.95, 2.75, 2.2], [4.92, 0.26, 9.57]], "O": [[2.84, 3.28, 6.35], [9.35, 0.05, 3.58], [2.91, 9.53, 5.66], [8.66, 2.63, 8.61], [9.16, 2.52, 3.21], [4.34, 7.33, 7.82], [7.33, 2.33, 1.65], [1.93, 7.08, 9.41], [5.1, 0.63, 1.15], [5.22, 5.55, 6.02], [7.56, 4.73, 4.8], [10.61, 2.98, 1.01], [0.31, 1.25, 9.85], [9.5, 6.44, 4.59], [4.53, 6.89, 10.61], [6.12, 9.06, 10.17], [9.95, 7.44, 7.28], [5.24, 3.64, 4.25], [1.99, 1.05, 7.32], [1.05, 7.79, 5.19], [2.65, 4.36, 3.87], [0.1, 3.83, 4.82], [9.04, 5.11, 8.13], [9.66, 0.17, 8.04], [3.49, 9.25, 10.52], [7.24, 7.11, 6.84], [8.61, 4.99, 2.37], [0.28, 0.25, 1.54], [9.0, 6.95, 10.04], [1.16, 5.55, 6.37], [0.42, 9.9, 6.59], [5.76, 9.58, 6.11], [8.61, 9.51, 5.81], [6.6, 5.87, 8.91], [5.24, 8.59, 1.7], [0.71, 1.58, 3.71], [4.46, 1.12, 6.1], [7.1, 6.92, 3.45], [9.06, 7.37, 1.67], [4.55, 5.79, 2.78], [2.22, 2.98, 10.6], [7.12, 10.39, 2.37], [6.43, 3.23, 6.5], [6.58, 5.99, 0.85], [7.5, 0.85, 6.94], [7.14, 1.13, 4.53], [4.05, 2.12, 8.5], [8.59, 4.32, 10.77], [0.96, 9.9, 3.88], [7.38, 0.54, 9.51], [4.67, 10.39, 3.58], [8.1, 8.93, 8.26], [0.62, 8.67, 0.51], [10.83, 3.82, 9.4], [9.7, 1.71, 5.66], [0.98, 9.85, 9.25], [9.22, 9.71, 10.69], [4.0, 4.93, 9.23], [4.22, 3.16, 2.08], [5.36, 3.44, 10.63]], "Si": [[8.31, 1.09, 8.33], [4.13, 4.29, 3.24], [1.36, 9.33, 5.34], [9.2, 4.01, 9.27], [6.09, 4.36, 5.41], [4.83, 8.46, 0.06], [0.12, 0.17, 3.1], [8.26, 5.81, 3.79], [5.52, 10.3, 2.24], [3.29, 1.94, 7.06], [10.34, 2.45, 4.36], [0.62, 2.74, 10.48]]}}, "density": {"method": "The volume that VASP's r²SCAN+rVV10 gave after the learned potential's quench.", "known_error": "It was 4% from the measured density (root mean square) in 45 oxide glasses and dense films.", "g_per_cm3": 2.65}, "thermal_conductivity": {"method": "Calculated by the harmonic theory of Allen and Feldman, in r²SCAN+rVV10 without spin, by our plane-wave PAW DFT code. That relaxed the cell's atoms again at its volume, to 0.003 eV/Å, and found its force constants by perturbation theory, at 500 eV and Γ. They were interpolated to 4×4×4 wavevectors, with the long-ranged forces of the Born charges. A mode's diffusivity sums its couplings to the others by the heat flux, and we gave that sum's delta function a Gaussian's standard deviation of 1.4 meV, which is four spacings of the lower half of the modes. The modes have Bose–Einstein statistics, and the structure is frozen at every temperature. Anharmonicity, the long free paths of sound waves, any electrons' heat and a film's interfaces are left out.", "known_error": "It usually reads low, and it failed its check on films. For about 55 bulk oxide glasses at room temperature, it gave a median 0.8 of the measured value, and 0.65 to 1.1 for eight in ten. About a quarter of those were measured as diffusivities, which we multiplied by our own heat capacities. For 19 oxide and nitride films the median was 0.8 too, but that range was 0.5 to 1.6, and it predicted the changes between one laboratory's films no better than assuming none. In–Zn and In–Ga–Zn oxides read 0.45 to 0.75, and no oxide of Hf or Zr could be checked. Other temperatures are nearly unchecked, and the cold values can be much lower still, as Si₃N₄'s was at 100 K.", "at_300_k_w_per_m_k": 1.05, "along_x_y_and_z_at_300_k_w_per_m_k": [1.11, 1.1, 0.938], "by_temperature_w_per_m_k": {"100 K": 0.469, "150 K": 0.69, "200 K": 0.85, "250 K": 0.965, "300 K": 1.05, "400 K": 1.16, "500 K": 1.22, "600 K": 1.27}}, "dielectric_response": {"method": "Perturbation theory in r²SCAN+rVV10 by our DFT code, on a shifted 2×2×2 mesh, with the ions' part from the harmonic modes at Γ. One soft mode can dominate that part in a cell.", "known_error": "These weren't themselves checked against measurements. In 356 oxide cells both constants were a median 2% above those of a method in VASP, whose static constant erred by about 25% against measured oxides. That one was 1.6 to 1.8 times too high for five of nine films with much La or Zr, and only 0.4 to 0.6 of the four highest measured constants, those of Nb₂O₅, SrTa₂O₆, LaLuO₃ and a bismuth borate.", "electronic_dielectric_constant": 2.43, "static_dielectric_constant": 5.91, "mean_born_charges_e": {"Al": 2.65, "Na": 1.08, "O": -1.7, "Si": 3.11}}, "run_times": ["r²SCAN+rVV10 relaxation, perturbation theory with a field and Allen–Feldman sums in our DFT code (100 atoms): 361 s on 16 vCPUs (AMD EPYC)."]}